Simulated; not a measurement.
{"formula": "Mg3CrH8", "space_group": "P2_12_12_1", "property": "spin–orbit splittings at the band edges", "method": {"name": "r²SCAN with spin–orbit coupling", "program": "dft", "known_error": "In our tests on 11 semiconductors with no atom heavier than tellurium, r²SCAN's split-off energies were typically 5% under the measured ones (in Carrier and Wei, arXiv:cond-mat/0403409), while its gaps are usually too narrow, and its spin splittings have had only one test against measurement (Sakano et al., arXiv:1205.3005)."}, "notes": ["The bands, and so the gap, were made self-consistent with spin–orbit coupling, with no atom moved.", "Coordinates of k are in the reciprocal axes of the conventional cell.", "The remaining notes are on the crystal's structure and ground state.", "The gap in r²SCAN is typically 20 to 30% too narrow, by our tests."], "values": {"r²SCAN_gap_without_the_coupling_eV": 2.07, "r²SCAN_gap_with_the_coupling_eV": 2.07, "valence_top_at": "near k = (0.46, 0, 0)", "conduction_bottom_at": "near k = (0, 0.42, 0)", "valence_spin_splitting_meV": 4, "conduction_spin_splitting_meV": 3}, "structure": {"cell": {"a": 4.754, "b": 8.504, "c": 9.53}, "sites": [["Mg", "4a", 0.1761, 0.1166, 0.0425], ["Mg", "4a", 0.2524, 0.4225, 0.1954], ["Mg", "4a", 0.2547, 0.7632, 0.1121], ["Cr", "4a", 0.2385, 0.096, 0.3264], ["H", "4a", 0.0011, 0.4247, 0.56], ["H", "4a", 0.0242, 0.0885, 0.4627], ["H", "4a", 0.0459, 0.6189, 0.2749], ["H", "4a", 0.0498, 0.792, 0.7329], ["H", "4a", 0.1134, 0.0118, 0.6981], ["H", "4a", 0.1622, 0.9078, 0.3508], ["H", "4a", 0.1891, 0.2813, 0.3788], ["H", "4a", 0.2116, 0.6753, 0.5122]], "relaxed_in": "r²SCAN", "starting_structure": "a calculated one from the Open Quantum Materials Database"}, "ground_state": {"method": "r²SCAN", "program": "dft", "energy_above_hull_meV_per_atom": 0, "magnetic_order": "none"}, "notes_on_the_results": {"notes": ["Without the coupling, neither edge is a threefold level that lies clear of the other bands, so no split-off energy is given.", "Spins at the valence edge: the band's two branches lie 4.4 meV apart. The edge lies 0.055 Å⁻¹ from the zone-boundary point k = (0.5, 0, 0), where time reversal makes them meet, and 2.3 meV higher than the band there. At that point another level lies only 3.8 meV away, so no one linear coefficient describes it. In the directions that were tried, a step of 0.004 Å⁻¹ parts the two levels nearest the gap as an α of up to 0.16 eV Å would, which doesn't count.", "Spins at the conduction edge: the band's two branches lie 2.9 meV apart. The edge lies 0.062 Å⁻¹ from the zone-boundary point k = (0, 0.5, 0), where time reversal makes them meet, and 5.2 meV lower than the band there. That is more than the splitting, so the edge has been moved by something else, and no linear coefficient describes it."]}, "run_times": {"this_property": ["r²SCAN+SOC single point with band energies (48 atoms, 24 k-points, with a search for the band edges over many further k-points): 65 s on 16 vCPUs (AMD EPYC)."]}}